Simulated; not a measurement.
{"formula": "NbRhCuGa", "space_group": "F-43m", "property": "refractive index and optical absorption", "method": {"name": "r²SCAN by independent particles, moved to HSE06's gap, without excitons, local fields, phonons or spin–orbit coupling", "program": "dft", "known_error": "In our tests on 54 crystals with direct gaps over 1.2 eV, it missed the refractive index measured below the gap by 3% on average, while Abbe numbers were about a quarter too high, and absorption near the edge was often only half the measured."}, "notes": ["The onsets share the error of HSE06's gap. In our tests on 13 compounds of Ru, Rh or Os without moments, to which it gave under 2.3 eV, HSE06's gap was always wider than the measured one, by 0.35 eV on average.", "Coordinates of k are in the reciprocal axes of the conventional cell.", "The remaining notes are on the crystal's structure and ground state.", "In an intermetallic compound, boride, carbide or silicide of a transition metal, the gap in r²SCAN can be too wide as well as too narrow."], "caution": "Some of these results are doubtful; see the notes after them.", "values": {"refractive_index_at_long_wavelengths": 5.31, "electronic_permittivity": 28.2, "refractive_index_at_589_nm": 5.37, "abbe_number": null, "onset_of_direct_absorption_at_1_per_μm_eV": 1.31, "onset_above_band_gap_eV": 0.79, "onset_of_direct_absorption_at_10_per_μm_eV": 1.32, "direct_absorption_at_589_nm_per_μm": 100, "efficiency_of_an_ideal_solar_cell_0.5_μm_thick_by_direct_absorption_percent": 7.8}, "structure": {"cell": {"a": 6.133}, "sites": [["Nb", "4a", 0, 0, 0], ["Rh", "4c", 0.25, 0.25, 0.25], ["Cu", "4d", 0.75, 0.75, 0.75], ["Ga", "4b", 0.5, 0.5, 0.5]], "relaxed_in": "r²SCAN", "starting_structure": "a calculated one from the Open Quantum Materials Database"}, "ground_state": {"method": "r²SCAN", "program": "dft", "energy_above_hull_meV_per_atom": 96, "magnetic_order": "none"}, "notes_on_the_results": {"notes": ["Every transition is moved up by 0.39 eV, which makes the least direct gap 1.31 eV, as in HSE06. The band gap in HSE06 is 0.51 eV, and without phonons nothing is absorbed between the two.", "The transition across r²SCAN's least direct gap, at a point near k = (0.97, 0.23, 0.23), is weak: its Kane energy 2|p|²/m is 0.54 eV, as a mean over polarisations. The first transition at that point whose mean Kane energy is 1 eV or more lies 2.93 eV higher. But absorption is strong just above that gap, so the transition across the least direct gap doesn't describe the edge.", "Up to 8 eV, the mean ε₂, smoothed by 0.1 eV, has peaks of 55 at 2.0 eV and 27 at 4.3 eV.", "Light of 589 nm lies above the direct gap, so the index there is the real part of a complex one, which we haven't tested and which can change fast with the wavelength. The index doesn't rise from 656 nm to 486, where it is 7.27 and 3.77, so it has no Abbe number.", "Sunlight (AM1.5G) offers 66.4 mA/cm² above the band gap of 0.51 eV, of which a film 500 nm thick on a mirror, with no reflection at its front, absorbs 35.7 by direct transitions. With only the radiative loss of a perfect absorber with that gap, a film's efficiency would be 7.8%. With so indirect a gap a real film also absorbs with a phonon's help, as silicon does, and could be far more efficient."]}, "run_times": {"this_property": ["HSE06 single point with band energies (4 atoms, 6×6×6 k-mesh, bands at 3 k-points): 11 s on 16 vCPUs (AMD EPYC).", "r²SCAN single point with independent-particle optics (4 atoms, 8×8×8 k-mesh, 55 bands, k·p interpolation between the k-points): 20 s on 4 vCPUs (Intel Xeon).", "r²SCAN single point with independent-particle optics (4 atoms, 8×8×8 k-mesh, 1 k-point for the optics, 17 empty bands): 8 s on 4 vCPUs (Intel Xeon).", "Together these used 4.8 vCPU-minutes."]}}